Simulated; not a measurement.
{"subject": "A step of wet etching: the Si–H bond of Si(SiH₃)(CH₃)(OH)–H, attacked in water by F⁻, with 3 further water molecules", "context": "The cluster is a free molecule that stands for one site of silicon with carbon, with no lattice to hold it. The etchant is met in ammonium fluoride and buffered HF. Clusters and etchants are crossed systematically, so this needn't be a workable etch, and one step's rate isn't a film's etch rate.", "cluster_smiles": "C[Si:1](O)([SiH3])[H:2]", "etchant_smiles": "[F-:3]", "numbered_atoms": "1 is the centre, 2 leaves it, and 3 or an atom like it attacks. Protons on N, O, S and halogens are free to move, so the names are of the starting forms.", "total_charge": -1, "method": {"search": "A learned potential (OrbMol-v2), with a correction for the solvent that we fitted to DFT, searched at random for the complexes, intermediates and saddles, with protons passing directly or by way of the other molecules. It kept only paths on which the named etchant breaks the named bond, though a water may bind the centre too, and which leave the cluster's other bonds whole. So an attack by another of the molecules, on another bond or on a capping group may be faster. Most of that search ran on a quicker network that we taught to copy the potential, which then refined the lowest. All structures are closed shells, so no path by way of radicals, or of the solid's own electrons and holes, was searched.", "structures_and_vibrations": "B3LYP-D4 in PySCF, in a C-PCM continuum of water with SMD's radii (but at least 2 Å for metals), then converged the lowest candidates, followed each saddle downhill to both its ends by relaxations in short steps, and gave the vibrations, by differences of its forces. Its basis is def2-SVP on H to F, and def2-TZVP on heavier atoms without the main groups' f functions, with diffuse functions on N, chalcogens and halogens. Every structure, vibration and energy here is from DFT or beyond. ", "energies": "Final energies are single points by PySCF, in the def2-TZVPD basis with density fitting, in SMD's continuum of water at 25 °C, with SMD18's radii for Br and I and at least 2 Å for each metal. Elements past Kr have def2's scalar-relativistic core potentials, and there is no other relativity, no spin–orbit coupling and no counterpoise correction. The second continuum is C-PCM, with 1.2 times the van der Waals radii (1.32 Å for H, and at least 2.4 Å for metals) and no surface tensions. The values in a vacuum are on the same structures. There most ions with two or more negative charges don't bind their last electrons, which only the basis holds in. CCSD(T) is a composite estimate of its basis limit in a vacuum, with ωB97M-V's solvation energy added: Hartree–Fock in quadruple zeta, MP2's correlation extrapolated from triple and quadruple zeta (both by PySCF), and Psi4's DLPNO-CCSD(T) less its local MP2 in triple zeta, with its normal cut-offs, but for a tight one on pairs and looser ones on triples. The bases are jun-cc-pV(n+d)Z for H, B to F and Al to Cl, cc-pwCVnZ for the d block, and aug-cc-pwCVnZ less its highest diffuse shell for the heavier p block, with core potentials from Cu on. The d block's outer cores and the heavier p block's d shells are correlated, and other cores are frozen. On 14 small reactions of ours, the local approximation was 0.014 eV (0.6% of their mean size) from canonical CCSD(T) on average, and at most 0.04 eV (3%), and bound every complex a little too weakly.", "charges_and_bond_orders": "Charges, Wiberg's bond orders (both in intrinsic atomic orbitals) and frontier levels are ωB97M-V's in SMD. Atoms are numbered by their lines in that point's own structure, and angles are in degrees.", "free_energies": "A free energy adds to each method's energy the zero-point and thermal terms of a rigid rotor and harmonic oscillator, with Grimme's free-rotor entropy for soft modes, at 1 mol/L. Each state is the lowest arrangement that was found for it, with no symmetry number or entropy of conformers, so values are for one bond. Changes of conformer and of hydrogen bonds, the moves of protons away from an intermediate's centre or within the reactants' and products' complexes, and a metal's uptake of water are all taken to be fast.", "barriers_and_rates": "The barrier is the largest rise in free energy along the path, from the separate reactants, their complex, or any intermediate that is reached before that rise's top. B3LYP-D4, with estimated thermal terms, judges which minima off the path are so reached. But where such a minimum seemed deep enough to raise the barrier, and its way in lay within about 30 kJ/mol of that top, ωB97M-V at 25 °C settles it for all methods. Every method's barrier is along the path that is lowest by ωB97M-V, which needn't be its own lowest. Rates are Eyring's, with no tunnelling or recrossing. The continuum is that of pure water at 25 °C at every temperature, which is a rough stand-in for a hot or concentrated bath, and its own entropy is counted in the energy. Bringing molecules together costs a gas's entropy here, so a barrier from the separate reactants probably grows too fast with temperature, by roughly 15 kJ/mol in 100 K, and these rates give no reliable activation energy."}, "known_errors": "These calculations missed their check against measurements, in every method. On 31 measured rates of molecules in water, ωB97M-V's barriers are 13 kJ/mol (17%) off on average, which is over a hundredfold in rate. It orders 49 of 53 clearly different pairs of molecules' rates rightly, but its differences are about as far off as the measured ones are large. Against 19 etch rates of Si, Ge and their compounds, each taken as one site's barrier, it's 27 kJ/mol (30%) off, and orders only 16 of 21 clear pairs rightly, so it doesn't predict selectivities. Its 22 activation energies are 30 kJ/mol (51%) too low on average. No molecule tested an oxidation, fluoride's attack on Si, or any bond of Si or Ge but Si–O, and nothing tested HfO₂, ZrO₂, a low-k film or any III–V compound but AlN. For Si–Si and Si–H bonds, ωB97M-V's barriers are 4 kJ/mol (5%) off on average against five etch rates of silicon, in baths with no oxidant. In our own tests, three new searches in place of the one, with an earlier and less thorough way of following them up, moved 102 barriers by 4 kJ/mol (6%) on average, 13 of them by over 10, and by at most 26. Converging and vibrating the structures again in a triple-zeta basis on every atom moved 21 smaller cases' barriers by 1.2 kJ/mol (1.4%) on average, and by at most 4. The forces leave out the grid's response. Adding it, on a finer grid, moved 34 structures' free energies by 0.3 kJ/mol on average (0.4% of a typical barrier), and by at most 3.", "separate_reactants": {"about": "The zero of every level is the cluster alone at 1 mol/L, and the etchant together with its waters at 1 mol/L, each in the continuum.", "cluster": {"centre": "Si2", "centre's_charge": 1.09, "centre's_neighbours": [{"atoms": "Si2–H8", "group": "H, which leaves", "length_ang": 1.492, "bond_order": 0.89, "charge": -0.19}, {"atoms": "Si2–C1", "group": "CH₃", "length_ang": 1.858, "bond_order": 0.88, "charge": -0.9, "angle_from_the_leaving_atom": 110}, {"atoms": "Si2–O3", "group": "OH", "length_ang": 1.675, "bond_order": 0.73, "charge": -0.91, "hydrogen_bonds_accepted": 0, "angle_from_the_leaving_atom": 109}, {"atoms": "Si2–Si4", "group": "SiH₃", "length_ang": 2.355, "bond_order": 0.94, "charge": 0.32, "angle_from_the_leaving_atom": 109}], "highest_filled_eV": -9.575, "lowest_empty_eV": 0.987}, "etchant_with_its_waters": {"molecules": "F⁻ + 3 H₂O", "highest_filled_eV": -11.043, "imaginary_modes_counted_as_real_per_cm": ["44i"]}}, "mechanism": "associative: the centre takes a new group, and the bond breaks afterwards", "lowest_path_found": [{"point": "the reactants' complex", "molecules": "Si₂CH₈O + F⁻ + 3 H₂O", "free_energy_at_25_C_kJ_per_mol": {"ωB97M-V": 20.9, "PBE0-D3(BJ)": 18.2, "r²SCAN-D4": 15.0, "LC-ωPBE-D3(BJ)": 23.3, "CCSD(T)": 22.9, "ωB97M-V in C-PCM": 20.4}, "energy_without_thermal_terms_by_ωB97M-V_kJ_per_mol": -43.3, "centre": "Si2", "centre's_charge": 1.08, "centre's_neighbours": [{"atoms": "Si2–H5", "group": "H, which leaves", "length_ang": 1.493, "bond_order": 0.89, "charge": -0.19}, {"atoms": "Si2–C1", "group": "CH₃", "length_ang": 1.862, "bond_order": 0.88, "charge": -0.89, "angle_from_the_leaving_atom": 110}, {"atoms": "Si2–O3", "group": "OH", "length_ang": 1.661, "bond_order": 0.76, "charge": -0.93, "hydrogen_bonds_accepted": 1, "angle_from_the_leaving_atom": 110}, {"atoms": "Si2–Si4", "group": "SiH₃", "length_ang": 2.358, "bond_order": 0.94, "charge": 0.3, "angle_from_the_leaving_atom": 108}]}, {"point": "saddle 1", "what": "Between the two ends of its descents, Si2–F6 forms.", "unstable_mode_per_cm": "47i", "that_mode_mostly_changes": ["Si2–F6"], "free_energy_at_25_C_kJ_per_mol": {"ωB97M-V": 43.3, "PBE0-D3(BJ)": 50.5, "r²SCAN-D4": 46.5, "LC-ωPBE-D3(BJ)": 49.5, "CCSD(T)": 48.8, "ωB97M-V in C-PCM": 45.3}, "energy_without_thermal_terms_by_ωB97M-V_kJ_per_mol": -14.5, "note": "By ωB97M-V, with the thermal terms, it lies under a neighbouring minimum, and so is no barrier from that side.", "centre": "Si2", "centre's_charge": 1.07, "centre's_neighbours": [{"atoms": "Si2–H5", "group": "H, which leaves", "length_ang": 1.479, "bond_order": 0.91, "charge": -0.17}, {"atoms": "Si2–C1", "group": "CH₃", "length_ang": 1.874, "bond_order": 0.86, "charge": -0.88, "angle_from_the_leaving_atom": 118}, {"atoms": "Si2–O3", "group": "OH", "length_ang": 1.744, "bond_order": 0.6, "charge": -0.9, "hydrogen_bonds_accepted": 1, "angle_from_the_leaving_atom": 95}, {"atoms": "Si2–Si4", "group": "SiH₃", "length_ang": 2.343, "bond_order": 0.95, "charge": 0.32, "angle_from_the_leaving_atom": 117}, {"atoms": "Si2–F6", "group": "F", "length_ang": 2.274, "bond_order": 0.17, "charge": -0.67, "hydrogen_bonds_accepted": 2, "angle_from_the_leaving_atom": 77}]}, {"point": "intermediate 1", "what": "an adduct", "molecules": "Si₂CH₈OF⁻ + 3 H₂O", "free_energy_at_25_C_kJ_per_mol": {"ωB97M-V": 43.6, "PBE0-D3(BJ)": 51.3, "r²SCAN-D4": 45.8, "LC-ωPBE-D3(BJ)": 53.0, "CCSD(T)": 50.0, "ωB97M-V in C-PCM": 38.0}, "energy_without_thermal_terms_by_ωB97M-V_kJ_per_mol": -25.5, "centre": "Si2", "centre's_charge": 1.1, "centre's_neighbours": [{"atoms": "Si2–H5", "group": "H, which leaves", "length_ang": 1.487, "bond_order": 0.89, "charge": -0.2}, {"atoms": "Si2–C1", "group": "CH₃", "length_ang": 1.884, "bond_order": 0.84, "charge": -0.88, "angle_from_the_leaving_atom": 120}, {"atoms": "Si2–O3", "group": "OH", "length_ang": 1.81, "bond_order": 0.52, "charge": -0.92, "hydrogen_bonds_accepted": 1, "angle_from_the_leaving_atom": 88}, {"atoms": "Si2–Si4", "group": "SiH₃", "length_ang": 2.359, "bond_order": 0.93, "charge": 0.28, "angle_from_the_leaving_atom": 123}, {"atoms": "Si2–F6", "group": "F", "length_ang": 1.914, "bond_order": 0.33, "charge": -0.67, "hydrogen_bonds_accepted": 1, "angle_from_the_leaving_atom": 84}]}, {"point": "saddle 2", "what": "Between the two ends of its descents, Si2–H5 breaks.", "unstable_mode_per_cm": "79i", "that_mode_mostly_changes": ["Si2–H5"], "free_energy_at_25_C_kJ_per_mol": {"ωB97M-V": 82.7, "PBE0-D3(BJ)": 80.5, "r²SCAN-D4": 71.0, "LC-ωPBE-D3(BJ)": 94.3, "CCSD(T)": 92.9, "ωB97M-V in C-PCM": 74.1}, "energy_without_thermal_terms_by_ωB97M-V_kJ_per_mol": 21.3, "centre": "Si2", "centre's_charge": 1.45, "centre's_neighbours": [{"atoms": "Si2–H5", "group": "H, which leaves", "length_ang": 2.755, "bond_order": 0.08, "charge": -0.51}, {"atoms": "Si2–C1", "group": "CH₃", "length_ang": 1.858, "bond_order": 0.82, "charge": -0.93, "angle_from_the_leaving_atom": 85}, {"atoms": "Si2–O3", "group": "OH", "length_ang": 1.648, "bond_order": 0.77, "charge": -0.94, "hydrogen_bonds_accepted": 0, "angle_from_the_leaving_atom": 84}, {"atoms": "Si2–Si4", "group": "SiH₃", "length_ang": 2.343, "bond_order": 0.92, "charge": 0.29, "angle_from_the_leaving_atom": 63}, {"atoms": "Si2–F6", "group": "F", "length_ang": 1.656, "bond_order": 0.57, "charge": -0.61, "hydrogen_bonds_accepted": 0, "angle_from_the_leaving_atom": 167}]}, {"point": "intermediate 2", "what": "an intermediate with the bond broken and a new group on the centre", "molecules": "Si₂CH₇OF + H⁻ + 3 H₂O", "free_energy_at_25_C_kJ_per_mol": {"ωB97M-V": 66.9, "PBE0-D3(BJ)": 62.8, "r²SCAN-D4": 52.3, "LC-ωPBE-D3(BJ)": 77.1, "CCSD(T)": 74.1, "ωB97M-V in C-PCM": 61.6}, "energy_without_thermal_terms_by_ωB97M-V_kJ_per_mol": 11.6, "centre": "Si2", "centre's_charge": 1.46, "centre's_neighbours": [{"atoms": "Si2–H5", "group": "H, which leaves", "length_ang": 3.458, "bond_order": 0, "charge": -0.51}, {"atoms": "Si2–C1", "group": "CH₃", "length_ang": 1.849, "bond_order": 0.85, "charge": -0.92, "angle_from_the_leaving_atom": 146}, {"atoms": "Si2–O3", "group": "OH", "length_ang": 1.628, "bond_order": 0.84, "charge": -0.95, "hydrogen_bonds_accepted": 0, "angle_from_the_leaving_atom": 36}, {"atoms": "Si2–Si4", "group": "SiH₃", "length_ang": 2.355, "bond_order": 0.91, "charge": 0.28, "angle_from_the_leaving_atom": 89}, {"atoms": "Si2–F6", "group": "F", "length_ang": 1.654, "bond_order": 0.57, "charge": -0.6, "hydrogen_bonds_accepted": 0, "angle_from_the_leaving_atom": 89}]}, {"point": "saddle 3", "what": "Between the two ends of its descents, H13 moves from O3 to H5.", "unstable_mode_per_cm": "983i", "that_mode_mostly_changes": ["H5–H13", "O3–H13"], "free_energy_at_25_C_kJ_per_mol": {"ωB97M-V": 66.2, "PBE0-D3(BJ)": 61.8, "r²SCAN-D4": 48.5, "LC-ωPBE-D3(BJ)": 77.3, "CCSD(T)": 72.8, "ωB97M-V in C-PCM": 62.1}, "energy_without_thermal_terms_by_ωB97M-V_kJ_per_mol": 16.8, "note": "By ωB97M-V, with the thermal terms, it lies under a neighbouring minimum, and so is no barrier from that side.", "centre": "Si2", "centre's_charge": 1.45, "centre's_neighbours": [{"atoms": "Si2–H5", "group": "H, which leaves", "length_ang": 3.404, "bond_order": 0, "charge": -0.44}, {"atoms": "Si2–C1", "group": "CH₃", "length_ang": 1.854, "bond_order": 0.84, "charge": -0.92, "angle_from_the_leaving_atom": 146}, {"atoms": "Si2–O3", "group": "OH", "length_ang": 1.615, "bond_order": 0.9, "charge": -0.99, "hydrogen_bonds_accepted": 0, "angle_from_the_leaving_atom": 34}, {"atoms": "Si2–Si4", "group": "SiH₃", "length_ang": 2.358, "bond_order": 0.9, "charge": 0.27, "angle_from_the_leaving_atom": 92}, {"atoms": "Si2–F6", "group": "F", "length_ang": 1.662, "bond_order": 0.56, "charge": -0.6, "hydrogen_bonds_accepted": 1, "angle_from_the_leaving_atom": 89}], "other_changing_bonds": [{"atoms": "O3–H13", "length_ang": 1.151, "bond_order": 0.47}, {"atoms": "H5–H13", "length_ang": 1.103, "bond_order": 0.4}]}, {"point": "the products' complex", "molecules": "Si₂CH₆OF⁻ + H₂ + 3 H₂O", "free_energy_at_25_C_kJ_per_mol": {"ωB97M-V": -54.6, "PBE0-D3(BJ)": -46.4, "r²SCAN-D4": -61.9, "LC-ωPBE-D3(BJ)": -45.7, "CCSD(T)": -57.4, "ωB97M-V in C-PCM": -59.0}, "energy_without_thermal_terms_by_ωB97M-V_kJ_per_mol": -83.8, "centre": "Si2", "centre's_charge": 1.46, "centre's_neighbours": [{"atoms": "Si2–H5", "group": "H₂, which leaves", "length_ang": 3.851, "bond_order": 0, "charge": 0.0}, {"atoms": "Si2–C1", "group": "CH₃", "length_ang": 1.862, "bond_order": 0.8, "charge": -0.93}, {"atoms": "Si2–O3", "group": "O", "length_ang": 1.597, "bond_order": 0.96, "charge": -1.03, "hydrogen_bonds_accepted": 3}, {"atoms": "Si2–Si4", "group": "SiH₃", "length_ang": 2.363, "bond_order": 0.89, "charge": 0.26}, {"atoms": "Si2–F6", "group": "F", "length_ang": 1.659, "bond_order": 0.56, "charge": -0.61, "hydrogen_bonds_accepted": 0}], "imaginary_modes_counted_as_real_per_cm": ["59i"]}], "barrier": {"at_25_C_kJ_per_mol": {"ωB97M-V": 82.7, "PBE0-D3(BJ)": 80.5, "r²SCAN-D4": 71.0, "LC-ωPBE-D3(BJ)": 94.3, "CCSD(T)": 92.9, "ωB97M-V in C-PCM": 74.1}, "range_over_the_methods_kJ_per_mol": 23.3, "that_range_as_percent_of_ωB97M-V's_barrier": 28, "by_ωB97M-V_it_runs": "from the separate reactants to saddle 2", "its_parts_by_ωB97M-V_kJ_per_mol": {"energy_in_a_vacuum": -52.0, "the_continuum": 73.3, "zero_point_energy": 2.4, "thermal_enthalpy": -5.3, "minus_T_times_entropy": 64.3}, "the_same_rise_by_the_structures'_B3LYP-D4_kJ_per_mol": 102.1}, "rates": [{"celsius": 25, "barrier_by_ωB97M-V_kJ_per_mol": 82.7, "log10_of_the_rate_per_second_with_1_mol_per_L_of_etchant": {"ωB97M-V": -1.7, "PBE0-D3(BJ)": -1.3, "r²SCAN-D4": 0.4, "LC-ωPBE-D3(BJ)": -3.7, "CCSD(T)": -3.5, "ωB97M-V in C-PCM": -0.2}, "log10_of_the_dilute_rate_constant_from_the_separate_reactants_by_ωB97M-V_L_per_mol_s": -1.7}, {"celsius": 80, "barrier_by_ωB97M-V_kJ_per_mol": 94.1, "log10_of_the_rate_per_second_with_1_mol_per_L_of_etchant": {"ωB97M-V": -1.1, "PBE0-D3(BJ)": -0.7, "r²SCAN-D4": 0.7, "LC-ωPBE-D3(BJ)": -2.8, "CCSD(T)": -2.6, "ωB97M-V in C-PCM": 0.2}}], "another_path": {"mechanism": "associative: the centre takes a new group, and the bond breaks afterwards", "points": ["the reactants' complex", "saddle 1", "intermediate 1", {"point": "saddle 4", "what": "Between the two ends of its descents, Si2–H5 breaks, H13 moves from O3 to O7 and H17 moves from O7 to H5.", "unstable_mode_per_cm": "1209i", "that_mode_mostly_changes": ["O7–H17", "H5–H17"], "free_energy_at_25_C_kJ_per_mol": {"ωB97M-V": 87.2, "PBE0-D3(BJ)": 81.8, "r²SCAN-D4": 67.7, "LC-ωPBE-D3(BJ)": 96.1, "CCSD(T)": 96.3, "ωB97M-V in C-PCM": 77.9}, "energy_without_thermal_terms_by_ωB97M-V_kJ_per_mol": 29.8, "centre": "Si2", "centre's_charge": 1.37, "centre's_neighbours": [{"atoms": "Si2–H5", "group": "H₂, which leaves", "length_ang": 2.09, "bond_order": 0.21, "charge": -0.34}, {"atoms": "Si2–C1", "group": "CH₃", "length_ang": 1.869, "bond_order": 0.83, "charge": -0.91, "angle_from_the_leaving_atom": 83}, {"atoms": "Si2–O3", "group": "OH", "length_ang": 1.671, "bond_order": 0.73, "charge": -0.91, "hydrogen_bonds_accepted": 1, "angle_from_the_leaving_atom": 87}, {"atoms": "Si2–Si4", "group": "SiH₃", "length_ang": 2.338, "bond_order": 0.92, "charge": 0.3, "angle_from_the_leaving_atom": 73}, {"atoms": "Si2–F6", "group": "F", "length_ang": 1.684, "bond_order": 0.52, "charge": -0.64, "hydrogen_bonds_accepted": 0, "angle_from_the_leaving_atom": 174}], "other_changing_bonds": [{"atoms": "H5–H17", "length_ang": 1.027, "bond_order": 0.44}, {"atoms": "O7–H17", "length_ang": 1.223, "bond_order": 0.42}]}, "the products' complex"], "barrier_at_25_C_kJ_per_mol": {"ωB97M-V": 87.2, "PBE0-D3(BJ)": 81.8, "r²SCAN-D4": 67.7, "LC-ωPBE-D3(BJ)": 96.1, "CCSD(T)": 96.3, "ωB97M-V in C-PCM": 77.9}}, "net_reaction": {"about": "That bond's reaction with the neutral reagent, between separate molecules in the continuum with no explicit water, each at 1 mol/L but for water, which is pure. Against eight measured equilibria, ωB97M-V's net reactions are 28 kJ/mol (109%) too favourable for the four in which HF replaces a borate's OH, and 6 (47%) off on average for the rest. Against the NBS tables (Wagman et al., J. Phys. Chem. Ref. Data 11, Suppl. 2, 1982), ωB97M-V in SMD hydrates a lone HF 14 kJ/mol (43%) too weakly, and a water 4 kJ/mol (16%) too strongly, which by itself makes the side with HF too high.", "smiles": "C[SiH](O)[SiH3] + F >> C[Si](O)(F)[SiH3] + [H][H]", "free_energy_at_25_C_kJ_per_mol": {"ωB97M-V": -121.9, "PBE0-D3(BJ)": -111.9, "r²SCAN-D4": -128.1, "LC-ωPBE-D3(BJ)": -116.5, "CCSD(T)": -119.6, "ωB97M-V in C-PCM": -126.5}, "energy_without_thermal_terms_by_ωB97M-V_kJ_per_mol": -118.5}, "starts_in_the_search": 9005, "series": ["Si(SiH₃)(OH)R–H, in which what changes is the group R on the centre", "Si(SiH₃)(CH₃)(OH)–H with each etchant"], "structures_ang": {"the separate cluster": ["C -1.124 0.175 1.415", "Si -0.576 0.082 -0.359", "O -1.131 -1.384 -0.948", "Si 1.766 0.214 -0.574", "H -0.683 -0.644 2.006", "H -2.222 0.112 1.487", "H -0.802 1.132 1.858", "H -1.189 1.190 -1.148", "H -0.926 -1.612 -1.867", "H 2.182 0.013 -1.990", "H 2.265 1.547 -0.134", "H 2.438 -0.826 0.253"], "the reactants' complex": ["C -0.838 1.180 -2.785", "Si 0.188 0.297 -1.505", "O -0.693 -1.000 -0.958", "Si 0.734 1.744 0.275", "H 1.463 -0.181 -2.118", "F 0.363 -2.358 0.887", "O -2.687 -0.230 0.927", "O 2.888 -1.699 0.838", "O -0.758 -1.033 2.819", "H -1.777 1.552 -2.343", "H -0.284 2.042 -3.193", "H -1.088 0.503 -3.618", "H -0.266 -1.578 -0.242", "H 1.629 2.841 -0.194", "H 1.442 1.034 1.377", "H -0.481 2.376 0.857", "H -2.094 -0.437 1.683", "H -2.135 -0.475 0.155", "H 2.910 -0.774 1.122", "H 1.923 -1.944 0.865", "H -0.156 -0.309 3.043", "H -0.283 -1.553 2.110"], "saddle 1": ["C -1.793 0.451 -1.504", "Si -0.759 0.538 0.057", "O -1.977 0.746 1.288", "Si 0.306 -1.446 0.703", "H -0.062 1.808 0.356", "F 1.069 0.438 -1.293", "O -0.864 0.870 3.800", "O 1.320 -1.293 -3.212", "O 3.248 1.196 -0.097", "H -2.215 1.445 -1.731", "H -2.639 -0.237 -1.342", "H -1.221 0.105 -2.375", "H -2.664 0.064 1.318", "H -0.454 -2.200 1.747", "H 0.487 -2.387 -0.439", "H 1.656 -1.189 1.281", "H -1.278 0.847 2.902", "H -0.137 1.504 3.715", "H 1.031 -2.136 -2.833", "H 1.213 -0.639 -2.467", "H 2.410 0.899 -0.548", "H 3.324 0.615 0.674"], "intermediate 1": ["C 2.390 -1.231 1.189", "Si 0.904 -0.323 0.468", "O 0.183 0.225 2.036", "Si -0.920 -1.665 -0.193", "H 1.030 1.110 0.088", "F 1.514 -0.640 -1.318", "O -1.795 2.303 -1.421", "O -1.966 1.657 1.321", "O 0.214 0.999 -2.931", "H 3.164 -0.503 1.487", "H 2.101 -1.788 2.095", "H 2.841 -1.935 0.474", "H -0.061 -0.492 2.641", "H -0.472 -2.979 -0.744", "H -1.738 -1.033 -1.270", "H -1.878 -1.986 0.910", "H -1.077 1.805 -1.870", "H -1.777 2.024 -0.478", "H -1.965 2.491 1.813", "H -1.173 1.153 1.659", "H 0.718 0.359 -2.367", "H -0.236 0.449 -3.589"], "saddle 2": ["C 1.111 -1.210 1.338", "Si 1.087 -1.466 -0.502", "O -0.393 -1.885 -1.094", "Si 2.272 0.067 -1.819", "H 0.105 1.106 -0.610", "F 1.893 -2.898 -0.709", "O -2.081 0.204 -1.202", "O -3.101 0.720 1.403", "O -0.705 2.045 1.487", "H 2.125 -0.939 1.676", "H 0.419 -0.415 1.646", "H 0.820 -2.148 1.841", "H -1.096 -1.183 -1.141", "H 1.468 0.592 -2.952", "H 2.825 1.193 -1.023", "H 3.461 -0.605 -2.445", "H -2.571 0.285 -0.354", "H -1.204 0.684 -0.998", "H -2.252 1.219 1.527", "H -3.029 -0.044 1.995", "H -0.818 2.996 1.333", "H -0.336 1.681 0.603"], "intermediate 2": ["C 0.350 -3.524 -0.152", "Si 0.018 -1.712 0.014", "O 0.671 -1.146 1.394", "Si 0.608 -0.436 -1.876", "H 0.408 1.116 1.964", "F -1.623 -1.533 0.131", "O -1.322 3.338 -0.489", "O -2.037 1.277 1.304", "O 1.310 2.858 0.420", "H -0.167 -3.936 -1.033", "H 1.431 -3.701 -0.274", "H 0.007 -4.065 0.745", "H 0.571 -0.127 1.638", "H 0.242 -1.154 -3.127", "H 2.076 -0.190 -1.900", "H -0.086 0.878 -1.877", "H -0.364 3.260 -0.288", "H -1.710 2.627 0.067", "H -2.208 0.415 0.890", "H -1.083 1.214 1.606", "H 0.991 2.128 1.036", "H 1.915 2.414 -0.194"], "saddle 3": ["C -0.163 -3.330 -1.210", "Si -0.181 -1.615 -0.505", "O 0.616 -1.527 0.897", "Si 0.475 0.035 -2.058", "H 0.658 0.349 2.146", "F -1.777 -1.260 -0.211", "O -0.896 3.386 0.544", "O -1.809 1.000 1.760", "O 1.694 2.289 0.890", "H -0.786 -3.386 -2.118", "H 0.866 -3.620 -1.480", "H -0.546 -4.056 -0.474", "H 0.645 -0.558 1.517", "H -0.117 -0.233 -3.399", "H 1.955 0.054 -2.217", "H 0.039 1.390 -1.633", "H 0.051 3.136 0.610", "H -1.348 2.601 0.924", "H -2.079 0.327 1.111", "H -0.872 0.752 1.976", "H 1.329 1.508 1.392", "H 2.245 2.757 1.536"], "the products' complex": ["C 2.191 0.586 1.494", "Si 1.045 -0.090 0.191", "O -0.405 0.579 0.173", "Si 0.933 -2.450 0.259", "H -1.029 -0.705 -2.996", "F 1.811 0.228 -1.246", "O -2.547 -0.955 -0.178", "O -1.147 2.142 -1.863", "O -1.131 2.278 2.081", "H 3.197 0.143 1.409", "H 1.800 0.361 2.500", "H 2.282 1.681 1.398", "H -1.736 -0.381 -0.048", "H 0.217 -3.008 -0.922", "H 2.285 -3.079 0.292", "H 0.208 -2.916 1.476", "H -0.923 -1.456 -3.055", "H -2.453 -1.295 -1.079", "H -0.864 1.551 -1.109", "H -2.101 1.997 -1.940", "H -0.793 3.141 1.802", "H -0.840 1.647 1.361"], "saddle 4": ["C 0.297 2.892 0.666", "Si 0.847 1.119 0.448", "O 0.898 0.550 -1.123", "Si 0.370 -0.452 2.112", "H -1.208 0.742 0.385", "F 2.516 1.275 0.609", "O -1.599 -0.289 -1.567", "O 1.717 -2.169 -1.284", "O -1.008 -2.887 -1.381", "H -0.325 2.994 1.570", "H -0.307 3.221 -0.194", "H 1.165 3.565 0.764", "H 0.016 0.306 -1.504", "H 1.540 -0.917 2.921", "H -0.609 0.128 3.074", "H -0.247 -1.669 1.518", "H -1.477 0.275 -0.489", "H -2.337 0.147 -2.019", "H 0.797 -2.516 -1.303", "H 1.581 -1.199 -1.239", "H -1.321 -1.941 -1.457", "H -1.308 -3.177 -0.506"]}, "run_times": ["search by a learned potential (OrbMol-v2) plus a model of solvation, 4 runs (10 to 22 atoms): 20 to 1,688 s each on 16 vCPUs (AMD EPYC, Intel Xeon).", "convergence of saddles, with the descents to their ends, by B3LYP-D4 in C-PCM water, in PySCF, 4 runs (22 atoms): 294 to 788 s each on 8 vCPUs (AMD EPYC).", "relaxation of the lowest candidates by B3LYP-D4 in C-PCM water, in PySCF, 4 runs (22 atoms): 208 to 517 s each on 8 vCPUs (AMD EPYC).", "vibrations by B3LYP-D4 in C-PCM water, in PySCF, 8 runs (22 atoms): 335 to 406 s each on 16 vCPUs (AMD EPYC, Intel Xeon).", "relaxation of the lowest candidates by B3LYP-D4 in C-PCM water, in PySCF, 5 runs (2 to 12 atoms): 12 to 203 s each on 4 vCPUs (AMD EPYC, Intel Xeon).", "vibrations by B3LYP-D4 in C-PCM water, in PySCF, 5 runs (2 to 12 atoms): 4 to 194 s each on 4 vCPUs (AMD EPYC, Intel Xeon).", "search by a learned potential (OrbMol-v2) plus a model of solvation, 2 runs (2 atoms): 11 to 13 s each on 4 vCPUs (AMD EPYC).", "def2-TZVPD single points in PySCF, in four functionals in SMD water, and in ωB97M-V also in C-PCM and a vacuum, 13 runs (2 to 22 atoms): 5 to 526 s each on 4 vCPUs (AMD EPYC, Intel Xeon)."]}